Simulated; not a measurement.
{"formula": "MnNi14Cu", "space_group": "P4/mmm", "property": "magnetic ground state among collinear orders", "method": {"name": "r²SCAN", "program": "dft", "known_error": "On metals of V to Ni other than oxides and halides in our tests, it told rightly whether a magnet has a net moment or is an antiferromagnet in 82 of 96, made strong magnets' net moments 14% too large on average, and gave moments to 13 of 22 that have no magnetic order. Its competing phases and elements may have used any of our builds. Put on one zero, their energies agreed within 0.13 meV per atom in nine of ten, but about one magnetic run in fifty ended in another state."}, "notes": ["The moments are spins alone, and a site's is that within a sphere whose radius is about 0.4 of its atom's shortest bond.", "A label such as Ni1 counts that element's sites, in the structure's order.", "Moments that are too large can reverse the polarisation's sign, as they do in iron.", "In our tests r²SCAN made most magnetic metals' net moments too large, a few by over half. A weak moment can be several times too large, and even a large one may not be real."], "caution": "Some of these results are doubtful; see the notes after them.", "values": {"magnetic_order": "ferromagnetic", "kind_of_order_is_decided_in_this_method": true, "net_moment_μB_per_formula_unit": 13.35, "magnetisation_T": 0.91, "site_moments_μB": {"Mn": 3.51, "Ni1": 0.91, "Ni2": 0.79, "Ni3": 0.76, "Ni4": 0.72, "Ni5": 0.75}, "spin_polarisation_at_fermi_level_percent": -70, "list_of_orders": [{"order": "parallel spins", "energy_meV_per_magnetic_atom": 0}, {"order": "spins opposed in none of the Mn–Mn pairs at 4.95 Å and 1/6 at 7.00 Å", "energy_meV_per_magnetic_atom": 24}, {"order": "parallel spins on Mn with Ni1, Ni2, Ni3, Ni4 and Ni5 opposed", "energy_meV_per_magnetic_atom": 46}, {"order": "spins opposed in half of the Mn–Mn pairs at 4.95 Å and 2/3 at 7.00 Å", "energy_meV_per_magnetic_atom": 49}, {"order": "spins opposed in all of the Mn–Mn pairs at 4.95 Å and none at 7.00 Å", "energy_meV_per_magnetic_atom": 89}]}, "structure": {"cell": {"a": 4.954, "c": 6.995}, "sites": [["Mn", "1a", 0, 0, 0], ["Ni", "1b", 0, 0, 0.5], ["Ni", "1d", 0.5, 0.5, 0.5], ["Ni", "2e", 0, 0.5, 0.5], ["Ni", "2f", 0, 0.5, 0], ["Ni", "8r", 0.251, 0.251, 0.2545], ["Cu", "1c", 0.5, 0.5, 0]], "relaxed_in": "r²SCAN", "starting_structure": "a calculated one from the Alexandria database"}, "ground_state": {"method": "r²SCAN", "program": "dft", "energy_above_hull_meV_per_atom": 24}, "notes_on_the_results": {"notes": ["By their coarse meshes of k-points, the list's energies can be several meV off.", "The polarisation is averaged over about 0.1 eV, and is negative since it favours the minority spin.", "This is the lowest state found from eight collinear starts. The list's distances and energies, per Mn or Ni atom, are from rougher runs with fewer k-points, on the structure relaxed from parallel spins. With the two compared states relaxed and with the full k-points, the best other state of short period (spins opposed in half of the pairs at 4.95 Å and 2/3 at 7.00 Å) lies 47 meV per Mn or Ni atom higher. An order that turns over less often, as with two layers up and two down, or unevenly, as with one spin in four, lies closer to parallel spins, at +24 meV per Mn or Ni atom in the rougher runs, but isn't counted as the best other state. The list leaves out further states, from +50 up."]}}